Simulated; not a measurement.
{"subject": "β-Ga₂O₃ with H on 2.78% of the O sites (1.6×10²¹ cm⁻³)", "series": ["Dopants on 2.78% of the O sites of β-Ga₂O₃ (1.6×10²¹ cm⁻³)", "H on O in β-Ga₂O₃"], "host": {"name": "β-Ga₂O₃", "space_group": "C2/m", "conventional_vectors_ang": {"a": [12.256, 0.0, 0.005], "b": [0.0, 3.04, 0.0], "c": [-1.389, 0.0, 5.641]}, "about": "Its lattice was relaxed beforehand in our DFT code, with r²SCAN.", "conduction_edge_at": "Γ", "valence_edge_at": "a point 0.70 Å⁻¹ from Γ"}, "cell": {"about": "One neutral dopant in a periodic cell with the undoped lattice, so the dopants form an ordered array, all of them substitutional, with no pairs, clusters or compensating defects. It doesn't show whether so much can be dissolved, or how much of it would be active in a real sample. In particular, one neutral dopant can't form a negative DX centre by taking another's electron.", "formula": "Ga24O35H", "nearest_dopants_apart_ang": 8.7, "vectors_ang": [[4.74, 4.56, 5.643], [-4.74, 4.56, -5.643], [-7.517, 4.56, 5.638]]}, "structure": {"method": "r²SCAN in VASP 6.6.1 (our patched build), on a k-mesh of 3×3×3, through Γ, with our own optimiser. PBEsol first relaxed 13 starts with no symmetry in a cell of 60 atoms: the dopant on each of the 3 distinct sites, and on the best one or two, with its neighbours moved out or in, with a bond broken in either of two ways, and shaken. r²SCAN then relaxed the lowest few there, each with the symmetry that it nearly had, and the best once more with no symmetry and a bond stretched. A form with less symmetry is taken only if it's lower by about 0.03 eV. In r²SCAN, a dopant whose valence differs from the replaced atom's began with a moment, and unless one is given lost it, or was lower without it. A hybrid's own relaxation, which wasn't run, might trap a carrier that this leaves free.", "site": "O 4i, beside 3 Ga (1 of them tetrahedral)", "point_group": "m", "keeps_the_site's_symmetry": true, "dopant's_move_ang": 0.23, "bonds_ang": ["Ga 1.617", "Ga 2.272", "Ga 2.272"], "the_replaced_atom's_bonds_ang": ["Ga 1.836", "Ga 1.945", "Ga 1.945"], "atoms_near_the_dopant_ang": ["H 0.000 0.000 0.000", "Ga -0.474 0.000 -1.546", "Ga -0.435 -1.632 1.521", "Ga -0.435 1.632 1.521", "O -0.579 0.000 2.691", "O -1.487 1.514 -1.835", "O -1.487 -1.513 -1.835", "O -2.267 -1.513 1.008", "O -2.267 1.513 1.008", "O 1.472 -1.490 2.043", "O 1.472 1.490 2.043", "O 2.340 1.508 -0.997", "O 2.340 -1.508 -0.997", "O 0.840 0.000 -2.868", "O -0.022 3.021 0.248", "O -0.022 -3.020 0.248", "Ga 2.850 1.523 0.766", "Ga 2.850 -1.523 0.766", "Ga -3.309 0.000 0.789", "Ga -0.487 3.036 -1.535", "Ga -0.487 -3.036 -1.535", "Ga 2.727 0.000 -2.170", "Ga 1.361 0.000 3.458", "O -3.768 0.000 -0.986", "O 3.841 0.000 1.070"], "other_forms": [{"energy_over_it_eV": 0.16, "site": "O 4i, beside 3 Ga (2 of them tetrahedral)", "point_group": "m", "keeps_the_site's_symmetry": true, "dopant's_move_ang": 0.29, "bonds_ang": ["Ga 1.721", "Ga 1.721", "Ga 2.433"]}, {"energy_over_it_eV": 0.25, "site": "O 4i, beside 4 Ga", "point_group": "m", "keeps_the_site's_symmetry": true, "dopant's_move_ang": 0.28, "bonds_ang": ["Ga 1.616", "Ga 2.203", "Ga 2.409", "Ga 2.409"]}], "notes": ["Another site or form lies close, and the other methods might prefer it."]}, "lattice_strain": {"method": "r²SCAN in VASP 6.6.1 (our patched build): the doped cell's stress, less the undoped cell's and corrected for the plane waves' cutoff and the forces left on its atoms, over the host's stiffness. This is the strain that would free the cell, to first order, averaged over the dopant's orientations. It includes the free carriers' own effect. The bands below are at the undoped lattice, and the gap's further change is the undoped host's under this strain, in r²SCAN.", "known_error": "Against measured lattices, for 17 dopants in Si, Ge, diamond, GaAs, GaSb and two oxides, the median error in the strain over the dopants' density was 0.25 Å³, or 9%, with every sign right, which passed our check. In those oxides, Nb's in SrTiO₃ was 1% too large, and Sn's in In₂O₃ 37% too small. It has no layered host.", "mean_linear_strain_percent": 0.325, "by_axis_percent": {"along a": 0.215, "along b": 0.413, "normal to a and b": 0.346}, "linear_strain_over_the_dopants'_density_ang3": 2.05, "gap's_further_change_eV": -0.077}, "bands": {"method": "Each method is a self-consistent run in VASP 6.6.1 (our patched build) on the structure above, with a Gaussian smearing of 0.08 eV and no spin–orbit coupling. Our own script unfolds its orbitals by projecting them on the host's Bloch states. A doped cell's band edge is where most of the weight of the host's edge state has gone, so the dopant's own states may lie in the gap beyond it. Where the dopant splits degenerate states, an edge or valley is the mean of those that fold onto one k-point of the cell. Changes are from the same cell with no dopant, and an edge's own shift is against the mean potential at the cores of the host's atoms beyond the dopant's neighbours. A share on an atom is that of the weight within all the atoms' spheres. Carriers count as free where over half of their orbital (or 35%, if that gives a whole number of them) lies on the host's few states nearest the edge, or nearly all on its nearest dozen, and the edge itself holds some. Two filled orbitals that share one such state evenly count as one. The plane waves reach 430 eV, with the PAW files Ga_d_GW, H_GW and O_GW. The undoped host's Fermi surface for that many carriers comes from fine k-meshes of its primitive cell, in the same method, at 0 K, and gives the rigid bands' values. The unfolded band's shift and slope at one pair of k-points then give the values with the dopant, and those with the same carriers in a uniform background in its place. Those points lie away from the array's Bragg planes, on HSE06's surface for the nearest of 0.5, 1, 2 or 3 carriers in the cell. An ordered array also slows an orbital just by mixing in the host's states that it folds nearby, as a random alloy wouldn't. So the slope is divided by that which the same mixture of up to 14 of the nearest would have in the rigid bands. The Fermi level and the edges keep the array's repulsion between those states, except among nearly level ones, whose mean is taken. The optical mass is ne²/ε₀ωp², with ωp unscreened, so a measured plasma edge lies lower by about √ε∞. It has no enhancement by phonons. None of these functionals has the carriers' dynamical screening, which narrows a real doped crystal's gap, and only the hybrid has part of their exchange. The absorption edge is the lowest vertical transition that the carriers don't block, whether or not it's allowed, with no excitons or band tails. The band that holds no carriers is taken to shift as its edge does. The array folds host states near the conduction edge onto each other, and the dopant's self-consistent potential mixes them. The scattering potential is the root-mean-square matrix element between those that first become nearly level, about 1.21 eV from the edge and 0.67 Å⁻¹ apart, times the cell's volume. Where a second band is nearly level at the same wavevector, the mean includes the element with it too, which may be zero by symmetry. In the Born approximation the rate of scattering between them goes as its square. It isn't a mobility, and says nothing of scattering between other states. It's left out where the dopant mixes them strongly with further levels.", "known_error": "The masses missed our check against measured plasma energies: for 10 pairs of host and dopant, HSE06's median error was 32%, and the meta-GGAs' 19 to 34%. In HSE06, Mo in In₂O₃ got no mass, and counts as a miss. P in Ge was within 1%, Sn in In₂O₃ about 10% too light, C in GaAs 45% too heavy, and Nb in SrTiO₃ 65% too light. Two labs' masses for Al in ZnO themselves differ by a factor of 1.8. The rise of the absorption edge, or of the Fermi level over the valence edge, missed our check: for 10 donors in oxides and GaN, HSE06's was always above the measured one, by a median of 0.24 eV, or 82%, and the meta-GGAs' by 0.23 to 0.29 eV. It had the right order in 39 of the 41 pairs of one lab's samples that differ by over 0.05 eV. The gap's narrowing by carriers missed our check: for Si in β-Ga₂O₃ and Zn in GaAs, HSE06 gave only about 12% of that inferred from measurements, and the meta-GGAs about 5%. In our tests on F in ZnO and Al in Si, a cutoff of 620 eV with finer grids moved the meta-GGAs' change of gap, Fermi level and mass by at most 1%. For Al in 54 atoms of Si, a finer k-mesh moved HSE06's by 3%, 1% and under 1%. The array's shape matters. For 147 dopants in two shapes of cell, scaled to one concentration, r²SCAN's change of gap differed by a median of 0.012 eV (28% of it), and for one in ten by over 0.04 eV, or more than its own size. Between two shapes of cell, for 120 donors and acceptors in r²SCAN, the dopant's effect on the Fermi level differed by a median of 0.006 eV (2% of its depth), and for one in ten by over 0.04 eV (9%). Its effect on the mass differed by under 4% of the mass for nine in ten.", "HSE06, a screened hybrid": {"k_mesh": "2×2×2, shifted off Γ", "spin": "It was run without spin.", "outcome": "Each dopant gives 1 free electron to the host's conduction band, or 1.6×10²¹ cm⁻³.", "undoped_gap_eV": 4.149, "gap_change_eV": 0.075, "conduction_edge": {"shift_eV": 0.028, "weight_kept_percent": 93, "on_the_dopant_percent": 1.7}, "valence_edge": {"shift_eV": -0.046, "weight_kept_percent": 89, "on_the_dopant_percent": 0.1, "split_between": [{"shift_eV": -0.081, "weight_percent": 31}, {"shift_eV": -0.024, "weight_percent": 57}]}, "free_electrons": {"with_the_dopant": {"fermi_level_above_the_conduction_edge_eV": 1.114, "fermi_level_above_the_valence_edge_eV": 5.338, "absorption_edge's_rise_eV": 1.203, "optical_mass_in_electron_masses": 0.582, "unscreened_plasma_energy_eV": 1.94}, "undoped_in_a_uniform_background": {"gap_change_eV": -0.168, "fermi_level_above_the_conduction_edge_eV": 1.434, "absorption_edge's_rise_eV": 1.28, "optical_mass_in_electron_masses": 0.449, "unscreened_plasma_energy_eV": 2.21}, "undoped_with_rigid_bands": {"fermi_level_above_the_conduction_edge_eV": 1.371, "absorption_edge's_rise_eV": 1.385, "optical_mass_in_electron_masses": 0.465, "optical_mass_by_axis": {"along a": 0.481, "along b": 0.46, "normal to a and b": 0.456}, "unscreened_plasma_energy_eV": 2.17, "states_at_the_fermi_level_per_eV_cm3": 2.2e+21}}, "band_at_the_fermi_surface": {"slope_over_the_undoped_band's": 0.8, "with_only_the_seven_nearest_put_down_to_the_array": 0.79, "with_the_array's_own_slowing": 0.7, "weight_kept_percent": 74, "on_the_dopant_percent": 0.7, "mostly_in_its_shell": "s", "on_the_replaced_atom_when_undoped_percent": 1.5}, "scattering_potential_for_electrons_eV_ang3": 180.0, "notes": ["The dopant's effect on the Fermi level's depth is uncertain, as another method's note shows."]}, "r²SCAN, a meta-GGA": {"k_mesh": "4×4×4, shifted off Γ", "spin": "It was run without spin.", "outcome": "Each dopant gives 1 free electron to the host's conduction band, or 1.6×10²¹ cm⁻³.", "undoped_gap_eV": 2.964, "gap_change_eV": 0.221, "conduction_edge": {"shift_eV": 0.172, "weight_kept_percent": 93, "on_the_dopant_percent": 1.8}, "valence_edge": {"shift_eV": -0.049, "weight_kept_percent": 90, "on_the_dopant_percent": 0.0, "split_between": [{"shift_eV": -0.074, "weight_percent": 29}, {"shift_eV": -0.028, "weight_percent": 56}]}, "free_electrons": {"with_the_dopant": {"fermi_level_above_the_conduction_edge_eV": 1.054, "fermi_level_above_the_valence_edge_eV": 4.239, "absorption_edge's_rise_eV": 1.28, "optical_mass_in_electron_masses": 0.624, "unscreened_plasma_energy_eV": 1.87}, "undoped_in_a_uniform_background": {"gap_change_eV": -0.02, "fermi_level_above_the_conduction_edge_eV": 1.364, "absorption_edge's_rise_eV": 1.349, "optical_mass_in_electron_masses": 0.483, "unscreened_plasma_energy_eV": 2.13}, "undoped_with_rigid_bands": {"fermi_level_above_the_conduction_edge_eV": 1.358, "absorption_edge's_rise_eV": 1.363, "optical_mass_in_electron_masses": 0.484, "optical_mass_by_axis": {"along a": 0.501, "along b": 0.479, "normal to a and b": 0.474}, "unscreened_plasma_energy_eV": 2.13, "states_at_the_fermi_level_per_eV_cm3": 2.3e+21}, "rigid_bands'_change_with_spin_orbit_coupling": {"fermi_level's_depth_eV": 0.0, "optical_mass_percent": 0}}, "band_at_the_fermi_surface": {"slope_over_the_undoped_band's": 0.78, "with_only_the_seven_nearest_put_down_to_the_array": 0.77, "with_the_array's_own_slowing": 0.68, "weight_kept_percent": 74, "on_the_dopant_percent": 0.7, "mostly_in_its_shell": "s", "on_the_replaced_atom_when_undoped_percent": 1.5}, "scattering_potential_for_electrons_eV_ang3": 160.0, "notes": ["The dopant's effect on the Fermi level's depth is uncertain. Against the uniform background it's -0.31 eV by the sampled k-points, but -0.38 eV by the two cells' own k-meshes, of a depth of 1.05 eV."]}, "TASK, a meta-GGA made for band gaps": {"k_mesh": "4×4×4, shifted off Γ", "spin": "It was run without spin.", "outcome": "Each dopant gives 1 free electron to the host's conduction band, or 1.6×10²¹ cm⁻³.", "undoped_gap_eV": 4.058, "gap_change_eV": 0.156, "conduction_edge": {"shift_eV": 0.109, "weight_kept_percent": 93, "on_the_dopant_percent": 1.4}, "valence_edge": {"shift_eV": -0.048, "weight_kept_percent": 90, "on_the_dopant_percent": 0.0, "split_between": [{"shift_eV": -0.083, "weight_percent": 23}, {"shift_eV": -0.03, "weight_percent": 65}]}, "free_electrons": {"with_the_dopant": {"fermi_level_above_the_conduction_edge_eV": 0.984, "fermi_level_above_the_valence_edge_eV": 5.198, "absorption_edge's_rise_eV": 1.147, "optical_mass_in_electron_masses": 0.653, "unscreened_plasma_energy_eV": 1.83}, "undoped_in_a_uniform_background": {"gap_change_eV": -0.056, "fermi_level_above_the_conduction_edge_eV": 1.288, "absorption_edge's_rise_eV": 1.239, "optical_mass_in_electron_masses": 0.489, "unscreened_plasma_energy_eV": 2.11}, "undoped_with_rigid_bands": {"fermi_level_above_the_conduction_edge_eV": 1.279, "absorption_edge's_rise_eV": 1.285, "optical_mass_in_electron_masses": 0.492, "optical_mass_by_axis": {"along a": 0.517, "along b": 0.482, "normal to a and b": 0.479}, "unscreened_plasma_energy_eV": 2.11, "states_at_the_fermi_level_per_eV_cm3": 2.4e+21}}, "band_at_the_fermi_surface": {"slope_over_the_undoped_band's": 0.75, "with_only_the_seven_nearest_put_down_to_the_array": 0.74, "with_the_array's_own_slowing": 0.64, "weight_kept_percent": 70, "on_the_dopant_percent": 0.6, "mostly_in_its_shell": "s", "on_the_replaced_atom_when_undoped_percent": 1.4}, "scattering_potential_for_electrons_eV_ang3": 170.0, "notes": ["The dopant's effect on the Fermi level's depth is uncertain. Against the uniform background it's -0.30 eV by the sampled k-points, but -0.40 eV by the two cells' own k-meshes, of a depth of 0.98 eV.", "The mass with the dopant is rough, and may change much with the cell, since the band keeps only 70% of its weight at the sampled k-points."]}, "LAK, a meta-GGA made for gaps and bonding": {"k_mesh": "4×4×4, shifted off Γ", "spin": "It was run without spin.", "outcome": "Each dopant gives 1 free electron to the host's conduction band, or 1.6×10²¹ cm⁻³.", "undoped_gap_eV": 3.243, "gap_change_eV": 0.216, "conduction_edge": {"shift_eV": 0.169, "weight_kept_percent": 93, "on_the_dopant_percent": 1.7}, "valence_edge": {"shift_eV": -0.047, "weight_kept_percent": 90, "on_the_dopant_percent": 0.0, "split_between": [{"shift_eV": -0.074, "weight_percent": 27}, {"shift_eV": -0.027, "weight_percent": 58}]}, "free_electrons": {"with_the_dopant": {"fermi_level_above_the_conduction_edge_eV": 1.04, "fermi_level_above_the_valence_edge_eV": 4.499, "absorption_edge's_rise_eV": 1.26, "optical_mass_in_electron_masses": 0.626, "unscreened_plasma_energy_eV": 1.87}, "undoped_in_a_uniform_background": {"gap_change_eV": -0.009, "fermi_level_above_the_conduction_edge_eV": 1.343, "absorption_edge's_rise_eV": 1.338, "optical_mass_in_electron_masses": 0.482, "unscreened_plasma_energy_eV": 2.13}, "undoped_with_rigid_bands": {"fermi_level_above_the_conduction_edge_eV": 1.339, "absorption_edge's_rise_eV": 1.343, "optical_mass_in_electron_masses": 0.483, "optical_mass_by_axis": {"along a": 0.498, "along b": 0.477, "normal to a and b": 0.475}, "unscreened_plasma_energy_eV": 2.13, "states_at_the_fermi_level_per_eV_cm3": 2.3e+21}}, "band_at_the_fermi_surface": {"slope_over_the_undoped_band's": 0.77, "with_only_the_seven_nearest_put_down_to_the_array": 0.76, "with_the_array's_own_slowing": 0.67, "weight_kept_percent": 74, "on_the_dopant_percent": 0.7, "mostly_in_its_shell": "s", "on_the_replaced_atom_when_undoped_percent": 1.4}, "scattering_potential_for_electrons_eV_ang3": 160.0, "notes": ["The dopant's effect on the Fermi level's depth is uncertain. Against the uniform background it's -0.30 eV by the sampled k-points, but -0.38 eV by the two cells' own k-meshes, of a depth of 1.04 eV."]}, "agreement": "The methods agree on the number of free carriers. At the undoped lattice the gap widens in HSE06, r²SCAN, TASK and LAK. Against the rigid bands', the optical mass rises in HSE06, r²SCAN, TASK and LAK."}, "run_times": ["PBEsol relaxation of a doped cell in VASP, 13 runs (60 atoms): 184 to 879 s each on 8 vCPUs (AMD EPYC, Intel Xeon).", "r²SCAN relaxation of a doped cell in VASP, 5 runs (60 atoms): 1,039 to 2,908 s each on 32 vCPUs (AMD EPYC).", "r²SCAN bands of the doped cell in VASP (60 atoms): 1,000 s on 32 vCPUs (AMD EPYC).", "r²SCAN stress of the doped cell in VASP (60 atoms): 875 s on 32 vCPUs (Intel Xeon).", "r²SCAN stress of the undoped cell in VASP (60 atoms): 1,383 s on 32 vCPUs (AMD EPYC).", "r²SCAN bands of the undoped cell in VASP (60 atoms): 1,016 s on 32 vCPUs (AMD EPYC).", "r²SCAN bands of the undoped cell with carriers in a uniform background in VASP (60 atoms): 977 s on 32 vCPUs (AMD EPYC).", "TASK bands of the doped cell in VASP (60 atoms): 1,303 s on 32 vCPUs (AMD EPYC).", "TASK bands of the undoped cell in VASP (60 atoms): 1,125 s on 32 vCPUs (AMD EPYC).", "TASK bands of the undoped cell with carriers in a uniform background in VASP (60 atoms): 1,219 s on 32 vCPUs (AMD EPYC).", "LAK bands of the doped cell in VASP (60 atoms): 764 s on 32 vCPUs (AMD EPYC).", "LAK bands of the undoped cell in VASP (60 atoms): 1,066 s on 32 vCPUs (AMD EPYC).", "LAK bands of the undoped cell with carriers in a uniform background in VASP (60 atoms): 784 s on 32 vCPUs (AMD EPYC).", "HSE06 bands of the doped cell in VASP (60 atoms): 4,145 s on 32 vCPUs (AMD EPYC).", "HSE06 bands of the undoped cell in VASP (60 atoms): 4,177 s on 32 vCPUs (AMD EPYC).", "HSE06 bands of the undoped cell with carriers in a uniform background in VASP (60 atoms): 4,027 s on 32 vCPUs (AMD EPYC)."]}